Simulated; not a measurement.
{"formula": "Na2Si2O5", "space_group": "P2_1/c", "property": "refractive index and optical absorption", "method": {"name": "r²SCAN by independent particles, moved to HSE06's gap, without excitons, local fields, phonons or spin–orbit coupling", "program": "dft", "known_error": "In our tests on 54 crystals with direct gaps over 1.2 eV, it missed the refractive index measured below the gap by 3% on average, while Abbe numbers were about a quarter too high, and absorption near the edge was often only half the measured."}, "notes": ["The onsets share the error of HSE06's gap. In our tests on 19 crystals other than halides to which it gave over 6 eV, HSE06 missed the measured gap, mostly an edge of absorption, by 0.65 eV on average, and was usually too narrow.", "The remaining notes are on the crystal's structure and ground state.", "A real form can lie above another if it is made at high pressure or temperature. DFT can also misrank two forms, as r²SCAN puts rutile above anatase, and hcp Co above bcc.", "The gap in r²SCAN is typically 20 to 30% too narrow, by our tests."], "caution": "The crystal's structure or ground state is in some doubt; see the notes after the results.", "structure": {"cell": {"a": 4.825, "b": 11.996, "c": 9.633, "beta": 119.45}, "sites": [["Na", "4e", 0.1114, 0.0039, 0.37], ["Na", "4e", 0.3884, 0.5366, 0.6198], ["Si", "4e", 0.1395, 0.1965, 0.9488], ["Si", "4e", 0.4834, 0.679, 0.1764], ["O", "4e", 0.1364, 0.0739, 0.886], ["O", "4e", 0.2127, 0.727, 0.5734], ["O", "4e", 0.2211, 0.2035, 0.3586], ["O", "4e", 0.3748, 0.5531, 0.1345], ["O", "4e", 0.3945, 0.2088, 0.1377]], "relaxed_in": "r²SCAN", "starting_structure": "a measured one from the Crystallography Open Database"}, "values": {"refractive_index_at_long_wavelengths": 1.49, "electronic_permittivity": 2.22, "refractive_index_at_589_nm": 1.5, "refractive_index_at_589_nm_by_polarisation": {"nearly perpendicular to the ab plane": 1.49, "at 3° from a": 1.49, "along b": 1.51}, "birefringence_at_long_wavelengths": 0.021, "birefringence_at_589_nm": 0.022, "abbe_number": 73, "onset_of_direct_absorption_at_1_per_μm_eV": 6.68, "onset_above_band_gap_eV": 0.35, "onset_of_direct_absorption_at_10_per_μm_eV": 8.03, "direct_absorption_at_589_nm_per_μm": 0, "efficiency_of_an_ideal_solar_cell_0.5_μm_thick_by_direct_absorption_percent": 0.0}, "measured": ["Measured: refractive index 1.515 (monoclinic, at 589 nm, greatest principal value).", "Measured: refractive index 1.5 (monoclinic, at 589 nm, least principal value).", "Measured: refractive index 1.507 (natrosilite (β), at 589 nm, least principal value)."], "ground_state": {"method": "r²SCAN", "program": "dft", "energy_above_hull_meV_per_atom": 6, "magnetic_order": "none"}, "notes_on_the_results": {"notes": ["Every transition is moved up by 1.14 eV, which makes the least direct gap 6.43 eV, as in HSE06. The band gap in HSE06 is 6.33 eV, and without phonons nothing is absorbed between the two.", "The transition across r²SCAN's least direct gap, at Γ, is weak: its Kane energy 2|p|²/m is 0.52 eV, as a mean over polarisations. That is summed over the 2 transitions within about 0.03 eV of the lowest. The first transition at that point whose mean Kane energy is 1 eV or more lies 1.34 eV higher.", "Some polarisation reaches 1 per μm at 6.50 eV, and at 7.27 eV all of them do, a spread of 0.77 eV. The first polarisation lies at 12° from a and the last along b, 90° apart.", "Up to 13 eV, the mean ε₂, smoothed by 0.1 eV, has a peak of 2.4 at 12.4 eV.", "The remaining notes are on the crystal's structure and ground state.", "The crystal lies 6 meV per atom above another structure of this formula, a measured one (COD 9011085) in space group P2_1/c too but with its atoms arranged differently."]}, "run_times": {"this_property": ["HSE06 single point with band energies (36 atoms, 12 k-points, bands at 5 k-points): 24 s on 16 vCPUs (AMD EPYC).", "r²SCAN single point with independent-particle optics (36 atoms, 36 k-points, 18-point k-mesh for the optics, 217 bands, k·p interpolation between the k-points): 37 s on 16 vCPUs (AMD EPYC).", "r²SCAN single point with independent-particle optics (36 atoms, 36 k-points, 1 k-point for the optics, 67 empty bands): 13 s on 16 vCPUs (AMD EPYC).", "Together these used 20 vCPU-minutes."]}}